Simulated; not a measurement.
{"formula": "C2H2O4Pb", "space_group": "P2_12_12_1", "property": "electronic permittivity and Born charges", "method": {"name": "HSE06 perturbation theory, with the ions held, on the structure from r²SCAN+rVV10", "program": "dft", "known_error": "In our tests of HSE06 on 19 crystals without moments, the electronic permittivity was typically 2% from the measured one, and at worst 35% too low, but no tested crystal was molecular or hydrogen-bonded."}, "notes": ["The indices and the reflectance, at normal incidence, hold well below the gap and above the vibrations, and the polarisability is by Clausius and Mossotti's relation. A single permittivity is a mean over directions, and the single index and the reflectance follow from the mean electronic permittivity. The principal indices are listed lowest first, and the birefringence is their spread.", "Tensors have x along a and y in the plane of a and b, and a Born tensor is that of the atom at its site's listed position, with a row for each direction of the field. An element's sites are numbered in the structure's order.", "The structure's stability wasn't tested in HSE06.", "The values leave out spin–orbit coupling.", "The remaining notes are on the crystal's structure and ground state.", "The gap in r²SCAN+rVV10 is typically 20 to 30% too narrow, by our tests.", "With spin–orbit coupling a gap in r²SCAN+rVV10 is usually too narrow, so it needn't be nearer the real one than the gap without."], "structure": {"cell": {"a": 6.413, "b": 7.418, "c": 8.629}, "sites": [["Pb", "4a", 0.07, 0.2355, 0.3336], ["H", "4a", -0.0238, 0.0161, 0.7852], ["H", "4a", 0.2479, 0.8092, 0.4866], ["C", "4a", 0.0687, 0.1009, 0.7065], ["C", "4a", 0.2528, 0.6603, 0.4879], ["O", "4a", 0.019, 0.7325, 0.8578], ["O", "4a", 0.1494, 0.579, 0.3864], ["O", "4a", 0.1397, 0.4137, 0.0924], ["O", "4a", 0.243, 0.944, 0.1859]], "relaxed_in": "r²SCAN+rVV10", "starting_structure": "a measured one from the Crystallography Open Database"}, "values": {"electronic_permittivity": 3.23, "refractive_index": 1.8, "principal_refractive_indices": [1.766, 1.798, 1.83], "birefringence": 0.064, "reflectance_below_the_gap": 0.081, "electronic_polarisability_Å3_per_formula_unit": 10.5, "electronic_permittivity_tensor": [[3.35, 0, 0], [0, 3.12, 0], [0, 0, 3.23]], "born_charges_e": [{"site": "Pb", "mean": 3.46, "tensor": [[3.54, 0.21, -0.05], [0.28, 3.38, 0.05], [0.01, 0.26, 3.46]]}, {"site": "H1", "mean": 0.11, "tensor": [[0.01, 0.05, 0.06], [-0.04, 0.2, 0.06], [0.02, 0.11, 0.13]]}, {"site": "H2", "mean": 0.01, "tensor": [[0.11, 0, -0.07], [-0.03, -0.16, 0.03], [-0.06, 0.05, 0.07]]}, {"site": "C1", "mean": 1.63, "tensor": [[2.85, -1.66, 0.38], [-1.1, 1.38, -0.44], [0.52, -0.69, 0.65]]}, {"site": "C2", "mean": 1.72, "tensor": [[1.6, 0.07, 1.68], [0.24, 0.84, 0.26], [1.9, -0.13, 2.72]]}, {"site": "O1", "mean": -1.7, "tensor": [[-2.07, -1.27, -0.53], [-0.57, -1.51, -0.49], [-0.11, -0.35, -1.5]]}, {"site": "O2", "mean": -1.72, "tensor": [[-1.47, -0.47, -1.11], [-0.25, -1.52, -0.27], [-1.28, -0.73, -2.17]]}, {"site": "O3", "mean": -1.74, "tensor": [[-1.48, 0.55, 1.11], [0.16, -1.17, 0.21], [1.12, -0.5, -2.58]]}, {"site": "O4", "mean": -1.77, "tensor": [[-3.08, 0.3, -0.07], [0.6, -1.45, -0.11], [0.38, -0.26, -0.78]]}]}, "ground_state": {"method": "r²SCAN+rVV10", "program": "dft", "energy_above_hull_meV_per_atom": 133, "magnetic_order": "none"}, "run_times": {"this_property": ["HSE06 single point (36 atoms, 8 k-points): 29 s on 16 vCPUs (Intel Xeon).", "HSE06 DFPT permittivity and Born charges with their ground state (36 atoms, 8 k-points, further k-points of its own for the field's response): 96 s on 16 vCPUs (Intel Xeon).", "Together these used 33 vCPU-minutes."]}}